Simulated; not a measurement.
{"series": "Sn in conducting carbides, on a non-metal's site", "what_changes": "the host", "about": "These values are gathered from the members' own records, and the series may have further members that aren't given here. A pair of members is compared in the methods that have both. The methods disagree on it if two put it in opposite orders, each by more than any stated margin, and it's otherwise too close to tell if one is within that margin. Signs are counted likewise. A percentage is null where the mean size is within the margin. Agreement between methods doesn't show that they're right.", "quantities": [{"quantity": "the solution energy from the guest's element, with the replaced atom going to its own pure element, in eV", "methods_and_checks": [{"for": ["TiC (C site)", "Ti₂AlC (C site)", "Ti₃SiC₂ (C site)", "Ti₃SiC₂ (Si site)", "V₂AlC (C site)", "ZrC (C site)", "NbC (C site)", "Mo₂C (C site)", "hexagonal MoC (C site)", "HfC (C site)", "TaC (C site)", "Ta₂AlC (C site)", "Ta₂C (C site)", "WC (C site)", "W₂C (C site)"], "about": "Calculated in the DFT code at 0 K, at r²SCAN's structures, which began from a learned potential's search. The other methods are single points. These solution energies haven't been checked against measurements."}, {"for": ["VC (C site)"], "about": "The other methods are single points. These solution energies haven't been checked against measurements."}], "members": [{"member": "TiC (C site)", "r²SCAN": 6.87, "PBEsol": 6.4, "RPBE": 6.45, "optB86b-vdW": 6.51}, {"member": "Ti₂AlC (C site)", "r²SCAN": 7.49, "PBEsol": 7.09, "RPBE": 7.09, "optB86b-vdW": 7.06}, {"member": "Ti₃SiC₂ (C site)", "r²SCAN": 7.4, "PBEsol": 7.13, "RPBE": 7.06, "optB86b-vdW": 7.11}, {"member": "Ti₃SiC₂ (Si site)", "r²SCAN": 0.42, "PBEsol": 0.56, "RPBE": 0.53, "optB86b-vdW": 0.53}, {"member": "VC (C site)"}, {"member": "V₂AlC (C site)", "r²SCAN": 9.04, "PBEsol": 8.75, "RPBE": 8.5, "optB86b-vdW": 8.61}, {"member": "ZrC (C site)", "r²SCAN": 5.83, "PBEsol": 5.47, "RPBE": 5.64, "optB86b-vdW": 5.64}, {"member": "NbC (C site)", "note": "Its own record lists a doubt.", "r²SCAN": 7.35, "PBEsol": 7.04, "RPBE": 7.1, "optB86b-vdW": 7.1}, {"member": "Mo₂C (C site)", "r²SCAN": 7.38, "PBEsol": 7.52, "RPBE": 7.41, "optB86b-vdW": 7.33}, {"member": "hexagonal MoC (C site)", "r²SCAN": 8.38, "PBEsol": 8.24, "RPBE": 8.15, "optB86b-vdW": 8.17}, {"member": "HfC (C site)", "r²SCAN": 6.97, "PBEsol": 6.52, "RPBE": 6.65, "optB86b-vdW": 6.67}, {"member": "TaC (C site)", "r²SCAN": 8.8, "PBEsol": 8.35, "RPBE": 8.47, "optB86b-vdW": 8.4}, {"member": "Ta₂AlC (C site)", "r²SCAN": 9.49, "PBEsol": 9.08, "RPBE": 9.06, "optB86b-vdW": 9.0}, {"member": "Ta₂C (C site)", "r²SCAN": 9.6, "PBEsol": 9.16, "RPBE": 9.23, "optB86b-vdW": 9.13}, {"member": "WC (C site)", "r²SCAN": 9.97, "PBEsol": 9.67, "RPBE": 9.65, "optB86b-vdW": 9.63}, {"member": "W₂C (C site)", "r²SCAN": 7.34, "PBEsol": 7.49, "RPBE": 7.38, "optB86b-vdW": 7.28}]}, {"quantity": "the migration barrier of the guest and a vacancy as a pair, along the easiest direction, in eV", "methods_and_checks": [{"for": ["TiC (C site)", "Ti₃SiC₂ (Si site)", "ZrC (C site)", "NbC (C site)", "hexagonal MoC (C site)", "HfC (C site)", "TaC (C site)", "WC (C site)"], "about": "Calculated in the DFT code at 0 K, at r²SCAN's structures, which began from a learned potential's search. The other methods are single points. In compounds, activation energies were on average 51% off the measured ones, and 9 of 10 were too high. That misses our mark for the values."}, {"for": ["VC (C site)"], "about": "The other methods are single points. In compounds, activation energies were on average 51% off the measured ones, and 9 of 10 were too high. That misses our mark for the values."}], "members": [{"member": "TiC (C site)", "r²SCAN": 2.87, "PBEsol": 2.84, "RPBE": 2.6, "optB86b-vdW": 2.88}, {"member": "Ti₃SiC₂ (Si site)", "r²SCAN": 0.8, "PBEsol": 0.89, "RPBE": 0.81, "optB86b-vdW": 0.85}, {"member": "VC (C site)"}, {"member": "ZrC (C site)", "r²SCAN": 3.19, "PBEsol": 3.07, "RPBE": 2.89, "optB86b-vdW": 3.17}, {"member": "NbC (C site)", "note": "Its own record lists a doubt.", "r²SCAN": 2.8, "PBEsol": 2.79, "RPBE": 2.61, "optB86b-vdW": 2.85}, {"member": "hexagonal MoC (C site)", "note": "A host atom's hop limits the path, and atoms can take wrong sites well under its top. Cycles with two host atoms on wrong sites weren't tried, so the barrier is an upper bound. Its own record lists a doubt.", "r²SCAN": 3.01, "PBEsol": 2.79, "RPBE": 2.69, "optB86b-vdW": 2.81}, {"member": "HfC (C site)", "r²SCAN": 3.66, "PBEsol": 3.47, "RPBE": 3.31, "optB86b-vdW": 3.57}, {"member": "TaC (C site)", "r²SCAN": 3.39, "PBEsol": 3.34, "RPBE": 3.11, "optB86b-vdW": 3.39}, {"member": "WC (C site)", "note": "A host atom's hop limits the path, and atoms can take wrong sites well under its top. Cycles with two host atoms on wrong sites weren't tried, so the barrier is an upper bound. Its own record lists a doubt.", "r²SCAN": 4.06, "PBEsol": 3.68, "RPBE": 3.69, "optB86b-vdW": 3.71}]}, {"quantity": "the activation energy at a fixed concentration of vacancies, in eV", "methods_and_checks": [{"for": ["TiC (C site)", "Ti₃SiC₂ (Si site)", "ZrC (C site)", "NbC (C site)", "hexagonal MoC (C site)", "HfC (C site)", "TaC (C site)", "WC (C site)"], "about": "Calculated in the DFT code at 0 K, at r²SCAN's structures, which began from a learned potential's search. The other methods are single points. In compounds, activation energies were on average 51% off the measured ones, and 9 of 10 were too high. That misses our mark for the values."}, {"for": ["VC (C site)"], "about": "The other methods are single points. In compounds, activation energies were on average 51% off the measured ones, and 9 of 10 were too high. That misses our mark for the values."}], "members": [{"member": "TiC (C site)", "r²SCAN": 2.78, "PBEsol": 2.74, "RPBE": 2.51, "optB86b-vdW": 2.78}, {"member": "Ti₃SiC₂ (Si site)", "r²SCAN": 0.8, "PBEsol": 0.87, "RPBE": 0.8, "optB86b-vdW": 0.83}, {"member": "VC (C site)"}, {"member": "ZrC (C site)", "r²SCAN": 3.0, "PBEsol": 2.88, "RPBE": 2.71, "optB86b-vdW": 2.99}, {"member": "NbC (C site)", "note": "Its own record lists a doubt.", "r²SCAN": 2.84, "PBEsol": 2.82, "RPBE": 2.63, "optB86b-vdW": 2.88}, {"member": "hexagonal MoC (C site)", "note": "A host atom's hop limits the path, and atoms can take wrong sites well under its top. Cycles with two host atoms on wrong sites weren't tried, so the barrier is an upper bound. Its own record lists a doubt.", "r²SCAN": 2.63, "PBEsol": 2.43, "RPBE": 2.32, "optB86b-vdW": 2.45}, {"member": "HfC (C site)", "r²SCAN": 3.48, "PBEsol": 3.29, "RPBE": 3.14, "optB86b-vdW": 3.38}, {"member": "TaC (C site)", "r²SCAN": 3.07, "PBEsol": 3.08, "RPBE": 2.84, "optB86b-vdW": 3.06}, {"member": "WC (C site)", "note": "A host atom's hop limits the path, and atoms can take wrong sites well under its top. Cycles with two host atoms on wrong sites weren't tried, so the barrier is an upper bound. Its own record lists a doubt.", "r²SCAN": 3.61, "PBEsol": 3.29, "RPBE": 3.26, "optB86b-vdW": 3.31}]}, {"quantity": "the binding energy of the lowest pair of the guest and a vacancy, positive where they attract, in eV", "methods_and_checks": [{"for": ["TiC (C site)", "Ti₃SiC₂ (Si site)", "ZrC (C site)", "NbC (C site)", "hexagonal MoC (C site)", "HfC (C site)", "TaC (C site)", "WC (C site)"], "about": "Calculated in the DFT code at 0 K, at r²SCAN's structures, which began from a learned potential's search. The other methods are single points. In compounds, activation energies were on average 51% off the measured ones, and 9 of 10 were too high. That misses our mark for the values."}, {"for": ["VC (C site)"], "about": "The other methods are single points. In compounds, activation energies were on average 51% off the measured ones, and 9 of 10 were too high. That misses our mark for the values."}], "members": [{"member": "TiC (C site)", "r²SCAN": 0.09, "PBEsol": 0.09, "RPBE": 0.09, "optB86b-vdW": 0.09}, {"member": "Ti₃SiC₂ (Si site)", "r²SCAN": 0.0, "PBEsol": 0.02, "RPBE": 0.01, "optB86b-vdW": 0.02}, {"member": "VC (C site)"}, {"member": "ZrC (C site)", "r²SCAN": 0.18, "PBEsol": 0.19, "RPBE": 0.17, "optB86b-vdW": 0.18}, {"member": "NbC (C site)", "note": "Its own record lists a doubt.", "r²SCAN": -0.04, "PBEsol": -0.03, "RPBE": -0.02, "optB86b-vdW": -0.03}, {"member": "hexagonal MoC (C site)", "note": "A host atom's hop limits the path, and atoms can take wrong sites well under its top. Cycles with two host atoms on wrong sites weren't tried, so the barrier is an upper bound. Its own record lists a doubt.", "r²SCAN": 0.39, "PBEsol": 0.36, "RPBE": 0.37, "optB86b-vdW": 0.36}, {"member": "HfC (C site)", "r²SCAN": 0.18, "PBEsol": 0.18, "RPBE": 0.17, "optB86b-vdW": 0.18}, {"member": "TaC (C site)", "r²SCAN": 0.32, "PBEsol": 0.26, "RPBE": 0.27, "optB86b-vdW": 0.33}, {"member": "WC (C site)", "note": "A host atom's hop limits the path, and atoms can take wrong sites well under its top. Cycles with two host atoms on wrong sites weren't tried, so the barrier is an upper bound. Its own record lists a doubt.", "r²SCAN": 0.45, "PBEsol": 0.39, "RPBE": 0.43, "optB86b-vdW": 0.4}]}]}